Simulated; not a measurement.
{"formula": "Hf5Ti5Si6", "space_group": "Amm2", "property": "optical response and colour of a metal", "method": {"name": "r²SCAN", "program": "dft", "known_error": "In our tests on 21 metals, its reflectance near 633 nm missed the measured one by 4 percentage points in the median, but by 19 to 28 in copper, TiN and AuAl₂, and in an earlier test by 38 in VN."}, "notes": ["The spectrum is that of independent particles, without local fields or spin–orbit coupling. The free electrons' damping isn't calculated, but taken as 0.1 eV. The transitions between bands are smeared by 0.1 eV, and their lifetimes, which would smooth peaks and dips, are left out.", "A reflectance is a flat surface's at normal incidence, and the colour is that of its mirror reflection in daylight. They and ε are means over polarisations. The film is free-standing and has that mean ε, and the sunlight is AM1.5G. The sphere is far smaller than the wavelength, and a value for a range is a mean over photon energy.", "The lowest plasmon is taken as the first energy at which ε₁ rises through zero with an ε₂ under 2, or under 5 if that zero is sharp. The strongest peak of energy loss can lie far higher. Over 8 eV ε₁ often grazes zero, so the plasmon can be many eV wide, and another zero could have counted. Its energy hasn't been tested against measurement."], "structure": {"cell": {"a": 5.239, "b": 13.206, "c": 7.716}, "sites": [["Hf", "2a", 0, 0, 0], ["Hf", "4d", 0, 0.1233, 0.378], ["Hf", "4e", 0.5, 0.1245, 0.1291], ["Ti", "2b", 0.5, 0, 0.5138], ["Ti", "8f", 0.2502, 0.1672, 0.7542], ["Si", "2a", 0, 0, 0.6509], ["Si", "2b", 0.5, 0, 0.8532], ["Si", "4d", 0, 0.1992, 0.055], ["Si", "4e", 0.5, 0.1953, 0.4541]], "relaxed_in": "r²SCAN", "starting_structure": "a guess, made by putting other elements into another crystal's structure, and relaxing or resizing it with learned potentials"}, "values": {"unscreened_plasma_energy_of_free_electrons_eV": 2.63, "least_unscreened_plasma_energy_over_polarisations_eV": 2.35, "polarisation_of_plasmon_and_onset": "along a", "lowest_plasmon_eV": 18.22, "interband_onset_eV": null, "reflectance_percent": {"450 nm": 53, "550 nm": 54, "633 nm": 55, "650 nm": 54}, "permittivity_at_633_nm": {"ε1": 8.2, "ε2": 28}, "interband_ε2": {"0.5 eV": 42, "0.75 eV": 35, "1 eV": 26, "1.25 eV": 24, "1.5 eV": 22, "2 eV": 28, "3 eV": 13, "5 eV": 8.7}, "colour_CIELAB": {"L*": 79, "a*": 0, "b*": 2, "C*": 2}, "sunlight_absorbed_by_an_opaque_piece_percent": 47, "daylight_through_a_10_nm_film_percent": 19, "width_of_hyperbolic_range_eV": 0.0, "absorption_of_a_small_sphere_in_water_um2_per_um3": {"400 to 700 nm": 13, "700 to 1350 nm": 4.5}, "mean_interband_ε2_from_800_to_2500_nm": 29}, "ground_state": {"method": "r²SCAN", "program": "dft", "energy_above_hull_meV_per_atom": 3, "magnetic_order": "none"}, "notes_on_the_results": {"notes": ["The free electrons' plasma energy is 2.63 eV (3.1 along a, 2.4 along b and 2.4 along c). The plasmon is given for light polarised along a, where the crystal conducts best. That polarisation's ε₁ first rises through zero at 0.47 eV, but with an ε₂ of 57 that is too damped to count as a plasmon. The lowest zero that is sharp, or has little loss, is the plasmon at 18.22 eV.", "Up to 8 eV, the mean ε₂ of the transitions between bands has local peaks of 28 at 2.0 eV and 10 at 7.1 eV. For light polarised along a, the ε₂ of the transitions between bands is already over 1 at 0.3 eV, the lowest energy that is looked at, so no onset is given. A clear window, in which it stays under 1 just above the plasmon, is looked for only where the plasmon lies under 5 eV.", "At 633 nm, depending on the polarisation, it reflects 61% along a, 54% along b and 51% along c, a contrast of 10 points.", "The absorption of a small sphere of it in water has no strong, clear peak between 0.5 and 5 eV, but rises to 46 μm² per μm³ by 5 eV. The sphere's plasmon needs ε₁ near −3.5 and a small ε₂.", "From 2.99 eV to 3.85 eV, ε₁ is negative for one polarisation and positive for another, and that is the widest of several such stretches. But to count as hyperbolic it has to be larger in size than ε₂ in both, and no such range is 0.05 eV wide. Within that stretch it comes nearest at 3.21 eV, where ε is −2.1 + 14i along a, 0.68 + 12i along b and 1.8 + 12i along c."]}, "run_times": {"this_property": ["r²SCAN single point with independent-particle optics (16 atoms, 252 k-points, 63-point k-mesh for the optics, 239 bands, k·p interpolation between the k-points): 47 s on 16 vCPUs (AMD EPYC)."]}}